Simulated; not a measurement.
{"property": "capture of carriers at a defect's level", "host": "silicon", "formula": "Si", "space_group": "Fd-3m", "defect": "Au on a site of Si next to S on a site of Si", "symbol": "Au_Si–S_Si", "level": "(0/-1)", "series": ["Capture at the levels of Au_Si–S_Si in silicon", "Capture at the (0/-1) level of Au_Si in silicon, alone and with a neighbouring defect", "Capture at the (0/-1) level of S_Si in silicon, alone and with a neighbouring defect"], "method": "Every value is calculated by DFT, and not measured, in our plane-wave PAW DFT code. Each is under its method's name: the screened hybrid HSE06; DD-r²SCAN, which is r²SCAN with a share of 1/ε∞ = 0.089 of unscreened exact exchange; the middle-range hybrid HISS; or plain r²SCAN, whose gap is too narrow. The cell has 216 sites, on r²SCAN's lattice, with a shifted 2×2×2 k-mesh and smooth cutoffs centred on 330 eV (HSE06 and HISS) and 420 eV (DD-r²SCAN and r²SCAN). Each charge's start came from a search of many sites, shapes and spins in r²SCAN and HSE06, on an earlier build. HSE06 relaxed those starts. To find two states that a downhill path joins, one charge's structure is then given the other charge and relaxed. Each method relaxed both states at those spins, and followed each along the line through the minima, with closed shells kept unpolarised. Lower electronic states were searched for at both minima's structures, and not at the other points. The points take a looser SCF tolerance than the default, which moved a test's energy by under 0.2 meV. Where the carrier leaves its orbital on the defect, the difference of the two curves is extended as a straight line. Levels have Kumagai and Oba's correction (Phys. Rev. B 89, 195205), and count from that method's own band edges. Cross-sections follow Alkauskas, Yan and Van de Walle (Phys. Rev. B 90, 075202), on each method's anharmonic curves. All take HSE06's electron–phonon coupling with the bands within 26 meV of the edge, uncorrected for the cell's charge, and a point charge's Sommerfeld factor at HSE06's harmonic mean mass. That analysis is by our own code. There is no spin–orbit coupling, dispersion term, vibrational entropy or narrowing of the gap by vibrations.", "lab_check": {"result": "This kind missed most of the marks that were set before it was compared with measurements. Only its levels passed. The figures are HSE06's, mostly for Si, Ge and GaN, and no gate oxide or silicon nitride was checked.", "levels": "Passed in HSE06 and DD-r²SCAN, and missed in the other two. 55 of 57 were found, and missed by 0.13 eV on average (10% of the gap), and by up to 0.67. DD-r²SCAN's missed by 0.13, HISS's by 0.18 and r²SCAN's by 0.28. Differences within a host missed by 0.14 eV, which is 90% of their mean size, though those over 0.2 eV had the right sign in 93% of pairs. The only three in oxides (Ga₂O₃ and ZnO) were all about 0.4 eV too shallow (34 to 71% of their depth). HSE06's gaps of GaN and AlN are 8% too narrow, and the other hybrids' 5 to 16% too wide. Oxides' gaps may be further off.", "relaxation_energies": "Missed. 20 were too large by 0.17 eV on average (53% of the measured mean), as an offset and not a factor, and the other hybrids' were larger still. In GaN about 0.07 eV of that comes from how the measured ones are defined. Changes within a host were good to 28%, and those over 0.1 eV had the right sign in 96% of pairs. Ten phonon energies were 37% too low, largely as they leave out the ions beyond the cell.", "light": "Missed. All 16 energies were too low, by 0.45 eV on average (17%; DD-r²SCAN's missed by 12% and HISS's by 11%) and by up to 1.3 in ZnO, though changes over 0.2 eV within a host all had the right sign. Ten widths in GaN were within 11% on average, but their order was unreliable.", "cross_sections": "Missed badly. 30 of 44 got a value. The 16 that release under three times their relaxation energy were off by a median factor of 10, and by up to 10⁵. The other 14 were off by a median factor of about 6,000, and by up to 10¹⁰ or more, nearly all too low, as were all 7 at attractive centres.", "barriers": "Missed. The cross-sections' own had a value for only 11, which missed by 0.02 eV on average, or as much as their size. Of the 16 classical barriers on the curves, 8 were under 0.1 eV, and the rest were 0.12 to 2.3 eV. So a high barrier or a small cross-section here doesn't show that the real capture is slow."}, "known_error": "A random sample, of 69 levels of 25 defects, was repeated in HSE06 in a cell about twice as large, at one k-point. In gaps over 2 eV the levels moved by 0.3% of the gap on average, the relaxation energies by 1.5% of their mean and the barriers by 5% of theirs. In narrower gaps those were 1.3%, 7% and 27%, the last mostly in a few cases. Cross-sections typically moved under twofold, but at worst by over 10⁵ (in Ge). By the later, fuller set of those repeats, about one in nine distances between the minima, and one in seven Huang–Rhys factors, moved by 10% or more. Searching 26 crossings in all coordinates changed their barriers by about 20% of their mean, and lowered 5 by over 0.1 eV. In a small cell, VASP's HSE06 repeated 172 sums of the two relaxation energies to 0.3% of their mean in the wider gaps, and to 0.5% in the narrower. In one more it ended in another electronic state, and was 55% higher. A barrier that rests on an extended curve is rough. Searching 61 defects again, with three times the random moves, found a lower state at 7 of their 183 stable charges (4%).", "definitions": "Q is the mass-weighted distance along the straight line from the higher charge's minimum (x = 0) to the lower's (x = 1). A charge's relaxation energy is its energy at the other's structure above its own minimum. Its phonon energy is from the cell's curvature along Q about that minimum, and its Huang–Rhys factor counts the phonons in its relaxation. A barrier on the curves is the least classical energy at which the two states meet, with the carrier at its band's edge. Tunnelling or a crossing off the line can make a real activation energy far lower, and a repulsive centre's field adds to it. Marcus's is (released − λ)²/4λ, for the mean relaxation energy λ, where the two are within twofold. A capture is inverted if it releases more than the final charge's relaxation energy. Light's energies are vertical ones, between the level and that band's edge. They're given where they lie in the gap and both charges keep the carrier on the defect, and don't show that it glows. A width is at half height, for a Gaussian. It takes one vibration along the line for all those in the cell, and so is narrower than they would give wherever soft and stiff ones both take part. A cross-section is for direct capture by many phonons alone, into one final structure, and is the coefficient over √(3kT/m), with the density-of-states mass. It leaves out capture through excited or hydrogen-like states, other vibrations, Auger capture and light, so a real one can be far larger. The carrier is taken to be in its band, though many oxides trap holes by themselves. A host's atom between the sites, with an empty site beside it, has sometimes just swung aside by about 1 Å, with its bonds whole. A small v is a vacancy.", "band_gap_eV": {"HSE06": 1.14, "DD-r²SCAN": 1.15, "HISS": 1.42, "r²SCAN": 0.77}, "level_above_valence_band_eV": {"HSE06": 0.98, "DD-r²SCAN": 0.98, "HISS": 1.19, "r²SCAN": 0.77}, "distance_between_the_minima_u½Å": {"HSE06": 2.24, "DD-r²SCAN": 2.16, "HISS": 2.17, "r²SCAN": 2.08}, "longest_move_of_an_atom_Å": {"HSE06": 0.12, "DD-r²SCAN": 0.11, "HISS": 0.11, "r²SCAN": 0.11}, "states": [{"charge": 0, "net_spin_μB": 1, "structure_in_HSE06": "One S lies on a 4-fold site of Si, with 3 Si at 2.31 Å and 1 Au at 2.77 Å. One Au lies on a 4-fold site of Si, with 3 Si at 2.35 to 2.39 Å and 1 S at 2.77 Å. Those two atoms are 2.77 Å apart.", "relaxation_is_a_rough_one_from_an_extended_curve_in": "r²SCAN", "relaxation_energy_eV": {"HSE06": 0.15, "DD-r²SCAN": 0.14, "HISS": 0.16, "r²SCAN": 0.12}, "phonon_energy_meV": {"HSE06": 16, "DD-r²SCAN": 16, "HISS": 17, "r²SCAN": 16}, "Huang_Rhys_factor": {"HSE06": 9.3, "DD-r²SCAN": 8.9, "HISS": 9.4, "r²SCAN": 7.8}}, {"charge": -1, "net_spin_μB": 0, "structure_in_HSE06": "One S lies on a 4-fold site of Si, with 3 Si at 2.30 Å and 1 Au at 2.71 Å. One Au lies on a 4-fold site of Si, with 3 Si at 2.35 Å and 1 S at 2.71 Å. Those two atoms are 2.71 Å apart.", "relaxation_energy_eV": {"HSE06": 0.13, "DD-r²SCAN": 0.12, "HISS": 0.14, "r²SCAN": 0.1}, "phonon_energy_meV": {"HSE06": 15, "DD-r²SCAN": 15, "HISS": 16, "r²SCAN": 15}, "Huang_Rhys_factor": {"HSE06": 8.7, "DD-r²SCAN": 8.1, "HISS": 8.8, "r²SCAN": 6.6}}], "electron_capture": {"reaction": "Au_Si–S_Si(0) + e⁻ → Au_Si–S_Si(-1)", "centre": "neutral", "energy_released_eV": {"HSE06": 0.16, "DD-r²SCAN": 0.17, "HISS": 0.23, "r²SCAN": 0.0}, "barrier_on_the_curves_eV": {"HSE06": 0.0, "DD-r²SCAN": 0.0, "HISS": 0.02, "r²SCAN": 0.03}, "Marcus's_barrier_eV": {"HSE06": 0.0, "DD-r²SCAN": 0.0, "HISS": 0.01, "r²SCAN": 0.03}, "emitted_light_eV": {"HISS": 0.09}, "absorbed_light_that_frees_the_carrier_eV": {"HSE06": 0.31, "DD-r²SCAN": 0.31, "HISS": 0.39}, "direct_multiphonon_cross_section_at_300_K_cm²": {"HSE06": 3.6e-15, "DD-r²SCAN": 3.6e-15, "HISS": 2.5e-15, "r²SCAN": 2.9e-16}, "its_range_among_the_hybrids_in_decades": 0.2, "in_HSE06": {"coupling_eV_per_u½Å": 0.0075, "coupling_taken_at": "Au_Si–S_Si(-1)", "Sommerfeld_factor_at_300_K": 1.0, "coefficient_at_300_K_cm³_per_s": 7.4e-08, "cross_section_cm²": {"150 K": 6.2e-15, "450 K": 2.5e-15}, "its_activation_energy_near_300_K_eV": -0.02}}, "hole_capture": {"reaction": "Au_Si–S_Si(-1) + h⁺ → Au_Si–S_Si(0)", "centre": "attractive", "energy_released_eV": {"HSE06": 0.98, "DD-r²SCAN": 0.98, "HISS": 1.19, "r²SCAN": 0.77}, "barrier_rests_on_an_extended_curve_in": "HSE06, DD-r²SCAN, HISS and r²SCAN", "barrier_on_the_curves_eV": {"HSE06": 1.17, "DD-r²SCAN": 1.21, "HISS": 1.63, "r²SCAN": 0.9}, "Marcus's_barrier_eV": {"HSE06": 1.28, "DD-r²SCAN": 1.34, "HISS": 1.78, "r²SCAN": 0.99}, "emitted_light_eV": {"HSE06": 0.83, "DD-r²SCAN": 0.84, "HISS": 1.03}, "its_width_at_0_K_eV": {"HSE06": 0.11, "DD-r²SCAN": 0.11, "HISS": 0.12}, "absorbed_light_that_frees_the_carrier_eV": {"HSE06": 1.11, "DD-r²SCAN": 1.11, "HISS": 1.33}, "doubts_on_the_cross_section": "In HSE06 the capture releases over three times its relaxation energy, where one vibration gives far too little, and other routes usually take over. An attractive centre often captures much faster through its hydrogen-like states.", "direct_multiphonon_cross_section_at_300_K_cm²": {"HSE06": "under 1e-24", "DD-r²SCAN": "under 1e-24", "HISS": "under 1e-24", "r²SCAN": "under 1e-24"}, "in_HSE06": {"coupling_eV_per_u½Å": 0.0083, "coupling_taken_at": "Au_Si–S_Si(0)", "Sommerfeld_factor_at_300_K": 6.9}}, "agreement_between_methods": {"the_level_lies": {"in the gap's upper half": "HSE06, DD-r²SCAN, HISS and r²SCAN"}, "the_lower_barrier_on_the_curves_is": {"the electron's": "HSE06, DD-r²SCAN, HISS and r²SCAN"}, "the_electron's_capture_is": {"inverted": "HSE06, DD-r²SCAN and HISS", "not inverted": "r²SCAN"}, "the_hole's_capture_is": {"inverted": "HSE06, DD-r²SCAN, HISS and r²SCAN"}, "range_of_λ_among_the_hybrids_as_percent_of_its_mean": 12}, "atoms_in_HSE06": {"orbital_that_takes_the_carrier": "By Löwdin's projections at x = 0.5 and one k-point, which can make like atoms differ, it has 32% on Si6 (mostly p), 12% on Au1 (mostly d), 8% on Si5 (mostly p) and 8% on Si4 (mostly p), and 12% on the half of the atoms that is furthest from the defect.", "bonds_and_near_distances_that_change_most_Å_from_0_to_-1": ["S1–Au1 2.771 → 2.714", "Si6–Au1 2.392 → 2.347", "Si7–Si5 2.347 → 2.318", "Si8–Si4 2.347 → 2.318", "Si9–Si6 2.344 → 2.318", "Si10–Si6 2.343 → 2.318"], "columns": "atom | place at x = 0, in Å from the defect's middle | move to x = 1, in Å | moments at x = 0 and 1, in μB", "nearest_atoms": ["S1 | 0.78 0.84 0.78 | -0.01 -0.01 -0.01 | 0.01 0.00", "Au1 | -0.78 -0.84 -0.78 | -0.02 0.10 -0.02 | 0.22 0.00", "Si1 | -0.69 2.10 2.05 | -0.01 -0.01 -0.02 | 0.00 0.00", "Si2 | 2.05 2.10 -0.69 | -0.02 -0.01 -0.01 | 0.00 0.00", "Si3 | 2.04 -0.62 2.04 | -0.01 -0.01 -0.01 | 0.01 0.00", "Si4 | -2.20 -2.00 0.70 | 0.11 -0.03 -0.02 | 0.06 0.00", "Si5 | 0.70 -2.00 -2.20 | -0.02 -0.03 0.11 | 0.06 0.00", "Si6 | -2.09 0.67 -2.09 | 0.00 0.07 0.01 | 0.20 0.00", "Si7 | 1.98 -3.36 -0.78 | 0.02 -0.04 0.00 | 0.04 0.00", "Si8 | -0.78 -3.36 1.98 | 0.00 -0.04 0.02 | 0.04 0.00", "Si9 | -3.44 2.02 -0.74 | -0.03 0.04 -0.04 | 0.03 0.00", "Si10 | -0.74 2.03 -3.44 | -0.04 0.04 -0.03 | 0.03 0.00"]}, "curves_in_HSE06": {"columns": "x | Q in u½Å | the cell's energy in eV above its own minimum, of Au_Si–S_Si(0) | of Au_Si–S_Si(-1). Brackets mark a point that the curve leaves out, as one charge's electrons are changing their state there or before it, and a dash one that wasn't obtained.", "points": ["-4.21 | -9.43 | 2.593 | –", "-3.06 | -6.85 | 1.390 | (1.756)", "-2.00 | -4.47 | 0.599 | 0.981", "-0.97 | -2.17 | 0.141 | 0.464", "0.00 | 0.00 | 0.000 | 0.130", "0.25 | 0.56 | 0.009 | 0.074", "0.50 | 1.12 | 0.037 | 0.033", "0.75 | 1.68 | 0.083 | 0.008", "1.00 | 2.24 | 0.147 | 0.000", "2.02 | 4.53 | (0.232) | 0.146", "3.07 | 6.87 | – | 0.608", "4.11 | 9.22 | – | 1.403", "5.22 | 11.69 | – | 2.597"]}, "host_crystal": {"primitive_cell_Å": ["0.0000 2.7221 -2.7221", "-2.7221 -2.7221 0.0000", "0.0000 2.7221 2.7221"], "supercell_matrix": [[-3, -6, -3], [-3, 0, 3], [-3, 0, -3]], "nearest_image_Å": 16.3, "means_over_directions_in_HSE06": {"optical_permittivity": 11.22, "static_permittivity": 11.2}, "masses_of_one_band_and_valley_in_HSE06": {"electron": {"density_of_states": 0.32, "harmonic_mean": 0.26}, "hole": {"density_of_states": 0.57, "harmonic_mean": 0.22}}}, "run_times": ["HSE06 relaxation and search for lower electronic states in our DFT code, 3 runs (216 atoms): 30 to 77 s each on one H100.", "HSE06 in our DFT code: both charges' relaxations, the points of both curves, and the searches for lower electronic states (216 atoms): 350 s on one H100.", "HSE06 relaxation of the perfect supercell, and band edges in the primitive cell, in our DFT code (216 atoms): 14 s on one H100.", "HSE06 electron–phonon couplings with the band edges in our DFT code (216 atoms): 258 s on one H100.", "DD-r²SCAN in our DFT code: both charges' relaxations, the points of both curves, and the searches for lower electronic states (216 atoms): 543 s on one H100.", "DD-r²SCAN relaxation of the perfect supercell, and band edges in the primitive cell, in our DFT code (216 atoms): 18 s on one H100.", "HISS in our DFT code: both charges' relaxations, the points of both curves, and the searches for lower electronic states (216 atoms): 315 s on one H100.", "HISS relaxation of the perfect supercell, and band edges in the primitive cell, in our DFT code (216 atoms): 37 s on one H200.", "r²SCAN in our DFT code: both charges' relaxations, the points of both curves, and the searches for lower electronic states (216 atoms): 4,361 s on 32 vCPUs (AMD EPYC 9755).", "r²SCAN relaxation of the perfect supercell, and band edges in the primitive cell, in our DFT code (216 atoms): 38 s on 32 vCPUs (AMD EPYC)."]}